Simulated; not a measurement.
{"reaction": "Sb(nPr)3 → Sb(nPr)2 + nPr", "what": "Loss of nPr from tripropylantimony as a radical, in the gas", "ligands": {"nPr": "propyl"}, "about": "Each species is calculated as one uncharged molecule in vacuum, in its lowest form found, whatever its form in a real solid, liquid or vapour. Molecules are chosen to fill series, and some have never been made.", "series": ["Loss of nPr from M(nPr)3 as a radical, in the gas", "Loss of X from SbX3 as a radical, in the gas", "Loss of nPr from Sb(nPr)Z2 as a radical, in the gas"], "method": {"program": "The DFT code, in Gaussian basis sets, with all electrons and scalar relativity (X2C).", "structures": "Shapes, conformers and spins were searched with the learned potential OrbMol-v2. The lowest few of each spin were then relaxed in PBE0-D3(BJ), which also gave the harmonic vibrations. That used x2c-TZVPPall on C and H, and the energies' basis on other atoms.", "energies": "Single points on those structures, each with a search for lower electronic states, in x2c-TZVPPall (quadruple zeta from K on) with added diffuse functions, and with no counterpoise correction. Open shells are unrestricted, and so is a singlet where that lowers it. Each species has the spin that is lowest in ωB97M-V, which is the main method. ωB97M(2) is a double hybrid.", "CCSD(T)": "On restricted Hartree–Fock orbitals, in x2c-TZVPPall, plus MP2's change on going to x2c-QZVPPall with added diffuse functions. Hf to Hg instead have cc-pwCVTZ-PP and cc-pwCVQZ-PP, with core potentials. The valence is correlated, with any shells just under it, and the rest is frozen. It isn't extrapolated to a complete basis.", "thermal_terms": "An ideal gas at 1 bar, of rigid rotors with PBE0-D3(BJ)'s unscaled harmonic vibrations. The entropy of modes under about 100 cm⁻¹ is damped by Grimme's formula. Only one conformer counts, so entropies and free energies of floppy molecules are rough. All the methods share these terms, and the spin–orbit shift.", "charges_and_bond_orders": "Intrinsic charges and spin populations come from the DFT code's own form of intrinsic atomic orbitals, and bond orders are Wiberg–Mayer indices in similar orbitals.", "spin_orbit_coupling": "Its shift is that of self-consistent two-component PBE0, in a triple-zeta basis with spin–orbit core potentials on heavy atoms. A light degenerate radical has its first-order lowering instead, and a free F, Cl or Br atom has its hydride's shift plus that lowering (an atom's from the DFT code's built-in PBE atom)."}, "check_against_measurements": "On 36 measured main-group bond enthalpies (nearly all to H, halogens or alkyls, and none of them to Ga or In), ωB97M-V is off by a mean of 10 kJ/mol (3.1%), and passes the marks that were set beforehand. Its changes between like molecules are 18% off, and 40 of the 40 clear ones have the right sign. The other methods' mean errors are PBE0-D3(BJ) 4.7% on 39, r²SCAN-D4 5.4% on 39, ωB97M(2) 3.3%, CCSD(T) 3.3% on 38. Cases that the two ωB97M functionals were probably fitted to don't count for those.", "check_of_the_search": "Of 139 random reactions that were searched again, with 2.5 times the effort and other random starts, 0 of 263 species and 2 of 32 saddles came out over 4 kJ/mol lower. The largest fall in a barrier was 41 kJ/mol (13%). The reaction enthalpies moved by a mean of 0.1 kJ/mol (0.04%). That leaves out 1 whose repeat hadn't ended.", "products_less_reactants": {"enthalpy_at_298_K_kJ_per_mol": {"ωB97M-V": 237.0, "PBE0-D3(BJ)": 229.8, "r²SCAN-D4": 213.3, "ωB97M(2)": 245.3, "CCSD(T)": 240.8}, "agreement": "The 5 values agree on its sign. They span 32 kJ/mol, or 14% of ωB97M-V's.", "its_parts_kJ_per_mol": {"ωB97M-V electronic energy": 251.2, "spin–orbit shift": -0.9, "PBE0-D3(BJ) zero-point energy": -15.8, "heating to 298 K": 2.5}, "PBE0-D3(BJ)_entropy_at_298_K_J_per_mol_K": 204, "ωB97M-V_Gibbs_energy_at_1_bar_kJ_per_mol": {"298 K": 176, "500 K": 133, "700 K": 90}, "D3(BJ)_dispersion's_part_of_PBE0's_value_kJ_per_mol": 16.5}, "the_broken_bond_in_PBE0-D3(BJ)": {"ligand": "nPr", "distances_Å": {"Sb–C": 2.172}, "bond_order": 0.93, "relaxed_force_constant_N_per_m": 195, "ligand's_intrinsic_charge_e": -0.22, "ligand's_Bader_charge_e": -0.34, "electronic_energy_to_part_the_unrelaxed_fragments_kJ_per_mol": 280, "their_relaxation_afterwards_kJ_per_mol": {"the rest": -4, "the ligand": -33}}, "ceilings_on_the_rate": {"method": "A rough ceiling, as no path was searched: the equilibrium constant, times the rate at which the two products would rejoin if every collision of hard spheres 5 Å across did so, and at most kT/h. A barrier to rejoining, a change of spin or the need to line up makes the real rate lower, perhaps by powers of ten. It's the forward rate alone, in the high-pressure limit, so a small molecule at a reactor's pressure can be far slower, and a surface far faster. The rates aren't checked against measurements, and an error of 10 kJ/mol changes one 8-fold at 300 °C. The methods share their entropies, whose error can be tenfold too, and isn't in the spread.", "200 °C": {"log10_of_the_rate_per_s": {"ωB97M-V": -5.5, "PBE0-D3(BJ)": -4.7, "r²SCAN-D4": -2.9, "ωB97M(2)": -6.4, "CCSD(T)": -5.9}, "spread_across_methods_in_powers_of_ten": 3.5, "in_ωB97M-V": {"set_by": "the products' parting", "ΔH_kJ_per_mol": 236, "log10_of_the_prefactor_of_exp(−ΔH/RT)_per_s": 20.6}}, "300 °C": {"log10_of_the_rate_per_s": {"ωB97M-V": -0.9, "PBE0-D3(BJ)": -0.3, "r²SCAN-D4": 1.2, "ωB97M(2)": -1.7, "CCSD(T)": -1.3}, "spread_across_methods_in_powers_of_ten": 2.9, "in_ωB97M-V": {"set_by": "the products' parting", "ΔH_kJ_per_mol": 236, "log10_of_the_prefactor_of_exp(−ΔH/RT)_per_s": 20.6}}, "400 °C": {"log10_of_the_rate_per_s": {"ωB97M-V": 2.3, "PBE0-D3(BJ)": 2.9, "r²SCAN-D4": 4.1, "ωB97M(2)": 1.7, "CCSD(T)": 2.0}, "spread_across_methods_in_powers_of_ten": 2.5, "in_ωB97M-V": {"set_by": "the products' parting", "ΔH_kJ_per_mol": 235, "log10_of_the_prefactor_of_exp(−ΔH/RT)_per_s": 20.5}}}, "species": [{"species": "Sb(nPr)3", "name": "tripropylantimony", "formula": "C9H21Sb", "spin": "singlet", "starts_relaxed": {"by the learned potential": 56, "by DFT, until clearly higher": 2}, "in_PBE0-D3(BJ)": {"bonds_to_the_centre": [{"ligand": "nPr", "count": 3, "distances_Å": {"Sb–C": 2.172}, "bond_order": 0.93, "relaxed_force_constant_N_per_m": 195, "ligand's_intrinsic_charge_e": -0.22}], "angles_degrees": {"C–Sb–C": [95, 96]}, "centre's_charge_e": {"intrinsic": 0.68, "Bader": 1.02}, "dipole_moment_D": 0.87, "highest_filled_level_eV": -6.18, "orbital_gap_eV": 5.97, "zero_point_energy_kJ_per_mol": 737.8, "entropy_at_298_K_J_per_mol_K": 518, "strongest_harmonic_infrared_bands_[cm⁻¹,km/mol]": [[1092, 40], [3035, 53], [3039, 71], [3052, 88], [3115, 248]], "atoms_Å": "Sb 0.000 0.000 0.000; C -3.295 2.598 -1.740; C -2.540 1.705 -0.766; C -1.186 1.276 -1.298; H -2.729 3.506 -1.957; H -3.467 2.083 -2.689; H -4.267 2.896 -1.341; H -2.416 2.234 0.183; H -3.148 0.824 -0.541; H -1.294 0.732 -2.241; H -0.562 2.146 -1.519; C 0.161 3.431 2.913; C 0.333 2.597 1.653; C -0.258 1.203 1.785; H -0.896 3.546 3.163; H 0.588 4.430 2.796; H 0.651 2.955 3.766; H 1.397 2.526 1.405; H -0.136 3.117 0.811; H -1.327 1.251 2.006; H 0.217 0.660 2.606; C -3.238 -3.106 -0.404; C -2.120 -2.132 -0.745; C -1.602 -1.382 0.471; H -3.598 -3.631 -1.291; H -2.897 -3.856 0.314; H -4.087 -2.583 0.044; H -1.298 -2.674 -1.223; H -2.482 -1.418 -1.492; H -1.210 -2.080 1.216; H -2.403 -0.814 0.951"}}, {"species": "Sb(nPr)2", "name": "dipropylantimony", "formula": "C6H14Sb", "spin": "doublet", "⟨S²⟩_in_ωB97M-V": 0.754, "starts_relaxed": {"by the learned potential": 44, "by DFT, until clearly higher": 3}, "in_PBE0-D3(BJ)": {"bonds_to_the_centre": [{"ligand": "nPr", "count": 2, "distances_Å": {"Sb–C": 2.172}, "bond_order": 0.95, "relaxed_force_constant_N_per_m": 192, "ligand's_intrinsic_charge_e": -0.21}], "angles_degrees": {"C–Sb–C": [95]}, "centre's_charge_e": {"intrinsic": 0.42, "Bader": 0.66}, "centre's_intrinsic_spin_population": 1.01, "dipole_moment_D": 1.09, "highest_filled_level_eV": -5.51, "orbital_gap_eV": 3.14, "zero_point_energy_kJ_per_mol": 490.3, "entropy_at_298_K_J_per_mol_K": 435, "strongest_harmonic_infrared_bands_[cm⁻¹,km/mol]": [[1093, 18], [1491, 29], [3039, 74], [3050, 58], [3116, 158]], "atoms_Å": "Sb 0.000 0.000 0.000; C 0.428 4.495 -0.279; C -0.040 3.075 -0.560; C 0.615 2.053 0.355; H 0.199 4.784 0.749; H -0.054 5.215 -0.945; H 1.508 4.584 -0.414; H -1.128 3.026 -0.451; H 0.168 2.821 -1.604; H 1.702 2.073 0.244; H 0.401 2.281 1.404; C -4.006 1.320 1.636; C -2.510 1.064 1.530; C -2.124 0.400 0.218; H -4.348 1.971 0.828; H -4.264 1.798 2.584; H -4.568 0.386 1.568; H -2.185 0.440 2.369; H -1.974 2.012 1.636; H -2.631 -0.562 0.106; H -2.428 1.018 -0.632"}}, {"species": "nPr", "name": "propyl radical", "formula": "C3H7", "smiles": "[CH2]CC", "spin": "doublet", "⟨S²⟩_in_ωB97M-V": 0.753}], "run_times": ["search over shapes, conformers and spins, with the learned potential OrbMol-v2, 3 runs (10 to 31 atoms): 22 to 423 s each on 4 vCPUs (AMD EPYC).", "PBE0-D3(BJ) relaxations and vibrations, in the DFT code (31 atoms): 297 s on 16 vCPUs (AMD EPYC).", "single points in four functionals, with PBE0's charges and bond orders, in the DFT code (31 atoms): 176 s on 16 vCPUs (AMD EPYC).", "PBE0-D3(BJ) relaxations and vibrations, in the DFT code (21 atoms): 432 s on 8 vCPUs (AMD EPYC).", "single points in four functionals, with PBE0's charges and bond orders, in the DFT code (21 atoms): 158 s on 8 vCPUs (AMD EPYC).", "PBE0-D3(BJ) relaxations and vibrations, in the DFT code (10 atoms): 15 s on 4 vCPUs (AMD EPYC).", "single points in four functionals, with PBE0's charges and bond orders, in the DFT code (10 atoms): 35 s on 4 vCPUs (AMD EPYC).", "PBE0 single points without and with spin–orbit coupling, in the DFT code, 2 runs (21 to 31 atoms): 24 to 59 s each on 8 vCPUs (AMD EPYC).", "CCSD(T) in a triple-zeta basis, and MP2 in a quadruple-zeta one, in the DFT code, 2 runs (21 to 31 atoms): 42 to 46 s each on one H200.", "PBE0 single points without and with spin–orbit coupling, in the DFT code (10 atoms): 13 s on 4 vCPUs (AMD EPYC).", "CCSD(T) in a triple-zeta basis, and MP2 in a quadruple-zeta one, in the DFT code (10 atoms): 22 s on 8 vCPUs (AMD EPYC).", "PBE0-D3(BJ) single points of the two unrelaxed fragments, in the DFT code (21 atoms): 10 s on 8 vCPUs (AMD EPYC)."]}